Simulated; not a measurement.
{"guest": "Sn", "face": "Co(0001)", "about": "Sn in place of Co, from the face inwards. That bears on whether it gathers at the face of a growing film of Co, or is buried in it.", "method": "Plane-wave PAW DFT in VASP 6.6.1, with its usual datasets at 450 eV. rev-vdW-DF2 made the structures, from the proposals of the learned potential PET-MAD. RPBE, BEEF-vdW and r²SCAN+rVV10 are single points on those, with all lengths scaled to each one's own lattice. The face is an ideal one, in a small cell with no other defect, and energies are electronic unless they say otherwise. The slab is Co54, 10.0 Å thick with its lowest 18 atoms held, in a cell of 0.48 nm² by 23.5 Å. Its k-mesh is 3×3 for structures and 5×5 for energies, which are extrapolated from a Gaussian smearing of 0.2 eV, and have a dipole correction. The slab is a ferromagnet in every run, and rev-vdW-DF2's nonlocal term has its form for spin. Against rev-vdW-DF2's, lengths are +1.7% in RPBE, +1.2% in BEEF-vdW, -0.2% in r²SCAN+rVV10. The guest is counted from solid α-Sn, and the atom that it replaces from ferromagnetic solid Co.", "search": "One Co atom was replaced in each of 3 of its planes. At each site, PET-MAD relaxed 32 starts up to 1.5 Å off the site, and DFT the lowest one or two that stayed within 2.4 Å of it and left the other atoms on theirs. Any structure in which whole planes of the film had slid was set aside, even if lower, since these values are for the unfaulted film. The guest may be lower between the atoms, on top of the face, or where a neighbour has filled the site, none of which is sought here, and nor is any barrier.", "known_errors": ["Our check against measurements, mostly quoted ones, had only lone atoms in pure metals, with no halogen and only two on a lattice site. It added the interstitials' zero-point energies. For the deepest H's energy against the enthalpy of solution in the bulk, in 14 cases (H), rev-vdW-DF2 was off by a mean 0.11 eV (24% of their mean size), and by 21% in the changes between them, which met our mark. The first figure is 42% in RPBE, 52% in BEEF-vdW and 23% in r²SCAN+rVV10. For the face's state against the deepest, beside the enthalpy of segregation, in 15 cases (C, S, Si and H), rev-vdW-DF2 was off by a mean 0.29 eV (23% of their mean size), and by 56% in the changes between them, which missed our mark. The first figure is 25% in RPBE, 25% in BEEF-vdW and 30% in r²SCAN+rVV10. Those on a lattice site were off by 0.70 eV (50%) and 0.75 eV (79%), against measurements that we had marked beforehand as weak.", "In random samples, the differences between a case's states and tops moved by a mean 0.01 eV (1% of their mean size) and at most 0.10 eV, in 174 cases, with two more k-points each way in rev-vdW-DF2. Lone atoms' formation energies then moved by a mean 0.01 eV (1% of their mean size) and at most 0.14 eV, in 171 cases. The Bader charges' grid wasn't tested.", "Our DFT code, a second code with its own datasets, differed on the energies between states and tops by a mean 0.02 eV (1% of their mean size) and at most 0.14 eV, in 122 cases, and in r²SCAN+rVV10 by a mean 0.02 eV (1% of their mean size) and at most 0.15 eV, in 122 cases. It didn't repeat the formation energies.", "On lattice sites, a larger slab moved those differences in rev-vdW-DF2 by a mean 0.11 eV (13% of their mean size) and at most 0.53 eV, in 18 cases, and the formation energies by a mean 0.09 eV (5% of their mean size) and at most 0.59 eV, in 20 cases.", "Between the atoms, a larger slab moved those differences in rev-vdW-DF2 by a mean 0.08 eV (4% of their mean size) and at most 0.37 eV, in 9 cases, and the formation energies by a mean 0.05 eV (4% of their mean size) and at most 0.20 eV, in 9 cases.", "With three times the starts, on the same potential, 1 of 119 states and 1 of 15 tops were new or over 0.05 eV lower."], "sites": [{"site_under_the_outermost_atoms_Å": 0.0, "the_guest_lies": "in the site", "formation_energy_eV": {"rev-vdW-DF2": -1.29, "RPBE": -1.05, "BEEF-vdW": -1.1, "r²SCAN+rVV10": -1.17, "range": "0.24 eV, 21% of their mean size", "signs": "agree"}, "energy_over_that_at_4.0_Å_eV": {"rev-vdW-DF2": -2.09, "RPBE": -1.91, "BEEF-vdW": -1.95, "r²SCAN+rVV10": -2.15, "range": "0.24 eV, 12% of their mean size", "signs": "agree"}, "in_rev-vdW-DF2": {"move_off_the_site_Å": 0.75, "height_over_the_clean_face's_outermost_atoms_Å": 0.75, "nearest_neighbours_Å": {"Co": [2.63, 2.63, 2.63, 2.63, 2.63, 2.63, 3.04, 3.04, 3.04]}, "bader_charge_e": 0.23, "largest_move_of_a_film_atom_Å": 0.05, "change_of_the_cell's_moment_μB": -2.6, "it_and_its_neighbours_Å": "Sn 0.00 0.00 0.75; Co -2.52 0.00 0.00; Co -1.26 2.19 0.00; Co 1.26 2.19 0.00; Co -1.26 -2.19 0.00; Co 2.53 0.00 0.00; Co 1.26 -2.19 0.00; Co -1.23 0.71 -1.95; Co 0.00 -1.42 -1.95; Co 1.23 0.71 -1.95"}}, {"site_under_the_outermost_atoms_Å": 1.9, "the_guest_lies": "in the site", "formation_energy_eV": {"rev-vdW-DF2": 0.98, "RPBE": 1.07, "BEEF-vdW": 1.05, "r²SCAN+rVV10": 1.24, "range": "0.26 eV, 24% of their mean size", "signs": "agree"}, "energy_over_that_at_4.0_Å_eV": {"rev-vdW-DF2": 0.19, "RPBE": 0.22, "BEEF-vdW": 0.2, "r²SCAN+rVV10": 0.26, "range": "0.07 eV, 32% of their mean size", "signs": "agree"}, "in_rev-vdW-DF2": {"move_off_the_site_Å": 0.05, "height_over_the_clean_face's_outermost_atoms_Å": -1.9, "nearest_neighbours_Å": {"Co": [2.55, 2.55, 2.55, 2.55, 2.55, 2.55, 2.57, 2.57, 2.57, 2.58, 2.58, 2.58]}, "bader_charge_e": 0.42, "largest_move_of_a_film_atom_Å": 0.21, "change_of_the_cell's_moment_μB": -3.4, "it_and_its_neighbours_Å": "Sn 0.00 0.00 -1.90; Co -2.55 -0.01 -1.89; Co -1.27 2.21 -1.89; Co 1.27 2.21 -1.89; Co 2.55 -0.01 -1.89; Co -1.28 -2.20 -1.89; Co 1.28 -2.20 -1.89; Co 0.00 1.49 0.20; Co 1.30 -0.75 0.20; Co -1.30 -0.75 0.20; Co 0.00 1.47 -4.02; Co -1.27 -0.73 -4.02; Co 1.27 -0.73 -4.02"}}, {"site_under_the_outermost_atoms_Å": 4.0, "the_guest_lies": "in the site", "formation_energy_eV": {"rev-vdW-DF2": 0.79, "RPBE": 0.85, "BEEF-vdW": 0.85, "r²SCAN+rVV10": 0.98, "range": "0.19 eV, 22% of their mean size", "signs": "agree"}, "in_rev-vdW-DF2": {"move_off_the_site_Å": 0.06, "height_over_the_clean_face's_outermost_atoms_Å": -3.9, "nearest_neighbours_Å": {"Co": [2.55, 2.55, 2.55, 2.55, 2.55, 2.55, 2.57, 2.57, 2.57, 2.58, 2.58, 2.58]}, "bader_charge_e": 0.38, "largest_move_of_a_film_atom_Å": 0.17, "change_of_the_cell's_moment_μB": -3.2, "it_and_its_neighbours_Å": "Sn 0.00 0.00 -3.90; Co -1.28 2.20 -3.92; Co -2.55 0.00 -3.92; Co -1.27 -2.21 -3.92; Co 1.28 2.20 -3.92; Co 1.27 -2.21 -3.92; Co 2.55 0.00 -3.92; Co -1.27 0.73 -6.01; Co 0.00 -1.47 -6.01; Co 1.27 0.73 -6.01; Co -1.27 0.73 -1.78; Co 0.00 -1.47 -1.78; Co 1.27 0.73 -1.78"}}], "run_times": ["rev-vdW-DF2 single points on a crystal at several volumes in VASP, 2 runs (2 atoms): 432 to 444 s each on 16 vCPUs (AMD EPYC).", "RPBE single points on a crystal at several volumes in VASP, 2 runs (2 atoms): 39 to 76 s each on 16 vCPUs (AMD EPYC, Intel Xeon).", "BEEF-vdW single points on a crystal at several volumes in VASP, 2 runs (2 atoms): 399 to 406 s each on 16 vCPUs (AMD EPYC, Intel Xeon).", "r²SCAN+rVV10 single points on a crystal at several volumes in VASP, 2 runs (2 atoms): 214 to 303 s each on 16 vCPUs (AMD EPYC).", "a search with the learned potential PET-MAD, 4 runs (54 atoms): 42 to 71 s each on 16 vCPUs (AMD EPYC).", "rev-vdW-DF2 relaxation of a slab in VASP, with the learned potential PET-MAD choosing the steps, 5 runs (54 atoms): 1,982 to 2,929 s each on 16 vCPUs (AMD EPYC, Intel Xeon).", "rev-vdW-DF2 single point on a slab in VASP, with Bader's charges by critic2, 4 runs (54 atoms): 1,948 to 4,885 s each on 16 vCPUs (AMD EPYC).", "RPBE, BEEF-vdW and r²SCAN+rVV10 single points on a slab in VASP, 4 runs (54 atoms): 6,927 to 10,332 s each on 16 vCPUs (AMD EPYC)."]}